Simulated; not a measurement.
{"material": "amorphous SiO₂/largely crystalline HfO₂ with an oxide layer of 50% Mg and 50% Nb, at 10.9×10¹⁴ cations/cm²", "family": "thinner and thicker dipole layers between amorphous silica and largely crystalline hafnia", "design": {"dopant": "Mg", "codopant": "Nb", "share": 50, "cations": 12}, "added_cations_1e14_per_cm2": {"Mg": 5.44, "Nb": 5.44}, "method": "Learned potentials made this structure. NEP89 quenched the two films, and PET-MAD relaxed them, and then, with every mass set to 25 u, melted the middle of the stack at 5000 K, held it at 3200 K for 4.5 ps, cooled it to 1400 K in 9 ps and then to 100 K, and relaxed it. r²SCAN at 500 eV (PAW, Γ point, dipole correction) then relaxed it for up to 12 steps, towards 0.12 eV/Å. Atoms tagged 0 stayed where the potentials put them, and those tagged 2 moved as one body. The undoped stacks' and crystalline oxides' values were calculated beforehand in the DFT code, with the same PAW files. A threshold shift is the vacuum step of a blank, which is the same stack with a layer of HfO₂, less this stack's. The blank's layer has as many cations as this one. What HSE06 adds to the blank is taken from a blank with eight. No cell was tested for whether bonds still join the silica to the hafnia.", "check_against_measurements": "At this dose the method failed its check. With La, Al and Y, mean shifts from the blank were 0.37 V off, where predicting no shift gives 0.29, though the three came out in the measured order. From the stack with no layer, which wasn't the check's zero, they were 0.20 V off. The measured values were interpolated or scaled from other doses, and the other elements and quantities are unchecked at this one. Measured with Mg alone, in other stacks: −0.2 V (Ritzenthaler et al., ICICDT 2015) and −0.5 V (Sato et al., VLSI Symposium 2008), both at unknown doses. No measured shift was compared for Nb.", "limits": "There is no silicon channel, gate metal or fixed charge, and the layer was put at the interface by hand. The potentials have no explicit long-range electrostatics. PET-MAD's energies favour large dipoles more than r²SCAN's do, so it probably exaggerates differences between layers. The slab's free faces can set its gap. The melt's height is fixed by an assumed volume for each oxide, which the added thickness mostly repeats.", "note": "This is one small glass. Its step scatters from glass to glass by 0.6 to 1.2 V, depending on the layer, so only the mean of many is a prediction. A state's shares are as the DFT code divides it among the atoms, and another division would give other shares.", "zero_of_the_shifts": "The blank only adds HfO₂ to HfO₂, which should shift nothing, yet its vacuum step lies 0.41 ± 0.05 V from that of the stack with no layer, for an unknown cause. So the zero of these shifts is unsure by about that much, and those from the blank were mostly more negative than the measured ones. This layer's mean shift is negative from the blank and positive from the stack with no layer, so the calculation doesn't show which way it moves a threshold.", "threshold_shift_of_all_cells_V": {"mean": -0.16, "standard_error": 0.075, "cells": 128, "mean_from_the_stack_with_no_layer": 0.25}, "r2SCAN": {"vacuum_step_hafnia_less_silica_eV": -1.624, "slab_gap_eV": 3.055, "highest_filled_state_shares": {"Si": 0.03, "O": 0.95, "Hf": 0.0, "Mg": 0.01, "Nb": 0.0}, "lowest_empty_state_shares": {"Si": 0.01, "O": 0.35, "Hf": 0.05, "Mg": 0.01, "Nb": 0.58}, "threshold_shift_V": -0.347, "largest_force_left_eV_per_angstrom": 0.069, "dopants": {"Mg": {"effective_coordination_number": 4.89, "oxygen_bond_angstrom": 2.049, "share_of_its_oxygens_on_Si": 0.19, "share_of_its_oxygens_on_Hf": 0.69}, "Nb": {"effective_coordination_number": 4.78, "oxygen_bond_angstrom": 1.923, "share_of_its_oxygens_on_Si": 0.29, "share_of_its_oxygens_on_Hf": 0.54}}, "Si_O_Si_bridges": 42, "oxygens_on_one_Si": 12, "O_O_bonds": 0}, "structure_from_the_learned_potentials": {"cell_angstrom": [10.5, 10.5, 30.0], "elements": "Si O Si O O Si Si O Si O O O O Si O Si O O O O Si O Si O O Si Si Si O O O O Si O O Si O O O Si O O O Si O Si O O O O O O O Si Si O O O O O O O Si Si Si O Si O O Si O O O Hf O O O Hf Hf O Hf O O O O O O O O O O Hf O O O Hf O O O Hf O O O O O Hf O O O Hf O Hf O Hf Hf O Hf O O O O O Hf Hf O Hf Hf O O O Hf O Hf Hf O O Hf O O O Hf O Hf Hf Mg Nb O O Mg O O O Mg O Nb Mg Nb Nb O Mg O O O O O O O O O O Nb O Nb O O Mg O", "tags": "000011000110111111111010000111101010110101001101010011001110000000001100122111212212122122211111112122112221221221221211122211112212211221222111111111111111111111111111111111111", "positions_angstrom": [[4.75, 7.036, 8.632], [2.42, 5.132, 5.886], [0.911, 1.338, 6.151], [9.968, 1.146, 5.382], [4.279, 6.085, 14.917], [7.385, 5.67, 9.345], [4.015, 5.354, 6.264], [6.361, 6.863, 8.842], [9.177, 10.267, 5.815], [10.34, 8.079, 9.943], [1.356, 0.386, 14.228], [8.077, 5.046, 7.985], [6.485, 2.46, 19.1], [3.087, 10.247, 9.766], [6.857, 4.304, 10.064], [0.352, 8.294, 11.486], [2.711, 4.25, 10.482], [9.593, 7.82, 12.395], [4.372, 0.543, 9.106], [2.185, 8.992, 9.116], [1.48, 4.643, 9.431], [4.184, 5.686, 7.873], [3.436, 7.947, 11.399], [8.884, 2.545, 8.097], [4.571, 6.675, 5.476], [6.017, 2.934, 6.239], [1.333, 4.062, 6.48], [6.517, 2.936, 10.835], [1.836, 7.604, 11.674], [9.256, 5.353, 12.672], [3.644, 9.537, 11.134], [9.097, 10.41, 7.455], [8.626, 0.939, 15.755], [2.568, 8.235, 5.495], [1.953, 0.868, 10.12], [8.727, 3.839, 7.124], [0.522, 9.859, 11.744], [6.728, 1.567, 9.939], [7.56, 3.459, 6.034], [8.427, 6.679, 12.185], [10.188, 4.301, 6.487], [7.497, 2.851, 12.187], [1.618, 2.688, 5.645], [0.97, 7.788, 8.848], [1.486, 6.264, 9.036], [0.538, 0.718, 10.896], [4.386, 8.223, 7.572], [0.263, 1.881, 11.975], [6.209, 0.022, 7.491], [9.773, 0.76, 9.881], [0.701, 8.116, 7.313], [10.209, 9.089, 5.295], [0.112, 4.228, 10.114], [3.502, 3.504, 11.666], [6.171, 10.5, 5.861], [0.667, 1.459, 7.751], [8.119, 6.433, 10.602], [4.974, 3.044, 11.22], [4.077, 7.17, 10.105], [5.818, 1.536, 5.4], [7.659, 10.104, 5.285], [1.819, 3.884, 8.002], [4.148, 8.184, 5.949], [5.887, 1.155, 8.601], [1.2, 8.951, 6.009], [4.926, 4.071, 5.847], [9.696, 1.158, 8.341], [5.078, 9.391, 5.36], [8.038, 4.076, 14.558], [7.218, 2.912, 13.848], [1.77, 10.483, 6.021], [5.759, 2.565, 7.81], [6.675, 7.642, 21.062], [4.29, 2.511, 24.29], [0.29, 9.514, 22.702], [8.972, 5.726, 19.682], [3.338, 7.517, 17.192], [5.375, 9.599, 20.543], [6.956, 7.761, 23.188], [4.376, 9.268, 18.653], [4.293, 6.01, 24.289], [3.147, 0.762, 24.712], [6.832, 0.78, 21.089], [5.589, 7.759, 24.66], [2.81, 2.722, 15.103], [0.292, 6.013, 22.702], [5.54, 9.513, 22.704], [0.272, 3.503, 13.782], [0.337, 4.261, 24.657], [8.066, 2.511, 22.899], [8.068, 6.011, 22.897], [4.8, 5.98, 17.191], [8.025, 4.004, 17.386], [9.152, 2.808, 19.442], [2.402, 0.407, 16.992], [5.265, 5.888, 20.655], [4.304, 0.717, 20.678], [1.478, 0.796, 21.067], [8.396, 4.261, 24.71], [7.884, 7.511, 19.437], [5.538, 2.512, 22.703], [3.148, 7.762, 24.711], [9.583, 8.048, 20.43], [8.598, 8.025, 17.632], [0.287, 2.51, 22.699], [9.542, 2.51, 24.287], [3.146, 4.262, 24.715], [0.662, 7.93, 16.483], [5.588, 4.26, 24.659], [9.545, 9.51, 24.29], [4.047, 4.294, 21.026], [9.541, 6.01, 24.287], [0.34, 0.762, 24.659], [9.84, 3.215, 17.407], [1.705, 4.261, 23.186], [2.818, 9.512, 22.9], [2.928, 2.294, 17.255], [5.541, 6.01, 22.702], [1.652, 9.151, 19.007], [6.39, 6.1, 18.794], [1.108, 4.25, 20.881], [8.399, 0.763, 24.714], [4.292, 9.511, 24.289], [6.955, 0.761, 23.189], [7.855, 1.108, 17.207], [0.494, 9.521, 20.584], [7.837, 0.89, 19.351], [7.651, 1.506, 14.571], [2.816, 2.512, 22.901], [2.819, 6.01, 22.9], [5.065, 2.548, 20.584], [5.588, 0.763, 24.661], [1.705, 0.76, 23.185], [0.204, 6.186, 20.523], [6.632, 4.336, 21.025], [8.067, 9.512, 22.906], [1.707, 7.761, 23.186], [4.149, 7.843, 20.668], [8.398, 7.758, 24.714], [0.339, 7.762, 24.658], [6.954, 4.261, 23.186], [1.136, 2.754, 18.499], [4.045, 9.932, 16.797], [0.367, 2.346, 20.436], [1.674, 6.176, 16.671], [4.137, 4.135, 14.802], [4.775, 1.3, 16.837], [3.923, 5.916, 19.058], [7.47, 5.263, 15.981], [3.571, 4.466, 13.004], [9.949, 1.86, 15.976], [4.945, 9.063, 15.066], [6.346, 2.56, 17.132], [8.937, 6.549, 15.216], [10.236, 5.173, 14.488], [9.846, 3.647, 11.752], [1.527, 1.977, 13.629], [9.473, 8.171, 16.06], [7.035, 9.52, 19.239], [7.676, 4.24, 19.35], [3.152, 4.639, 16.684], [1.448, 6.245, 18.908], [8.983, 9.907, 15.401], [1.208, 6.116, 14.501], [9.699, 0.454, 19.98], [7.101, 7.094, 13.117], [0.129, 4.73, 16.425], [5.595, 4.269, 16.324], [2.882, 2.131, 12.309], [3.772, 2.871, 18.922], [2.911, 7.801, 19.169], [1.566, 7.708, 21.072], [5.478, 7.492, 14.251], [6.291, 6.899, 15.99], [4.339, 7.582, 12.706], [2.676, 4.438, 19.545], [5.602, 3.107, 14.061]]}, "structure_after_r2SCAN": {"cell_angstrom": [10.5, 10.5, 30.0], "elements": "Si O Si O O Si Si O Si O O O O Si O Si O O O O Si O Si O O Si Si Si O O O O Si O O Si O O O Si O O O Si O Si O O O O O O O Si Si O O O O O O O Si Si Si O Si O O Si O O O Hf O O O Hf Hf O Hf O O O O O O O O O O Hf O O O Hf O O O Hf O O O O O Hf O O O Hf O Hf O Hf Hf O Hf O O O O O Hf Hf O Hf Hf O O O Hf O Hf Hf O O Hf O O O Hf O Hf Hf Mg Nb O O Mg O O O Mg O Nb Mg Nb Nb O Mg O O O O O O O O O O Nb O Nb O O Mg O", "tags": "000011000110111111111010000111101010110101001101010011001110000000001100122111212212122122211111112122112221221221221211122211112212211221222111111111111111111111111111111111111", "positions_angstrom": [[4.75, 7.036, 8.632], [2.42, 5.132, 5.886], [0.911, 1.338, 6.151], [9.968, 1.146, 5.382], [4.405, 6.14, 14.789], [7.403, 5.693, 9.324], [4.015, 5.354, 6.264], [6.361, 6.863, 8.842], [9.177, 10.267, 5.815], [10.35, 8.1, 9.941], [1.52, 0.367, 14.119], [8.077, 5.046, 7.985], [6.621, 2.524, 18.886], [3.085, 10.256, 9.742], [6.878, 4.342, 10.053], [0.393, 8.314, 11.469], [2.732, 4.265, 10.431], [9.647, 7.846, 12.392], [4.375, 0.554, 9.098], [2.186, 8.993, 9.106], [1.481, 4.647, 9.416], [4.184, 5.686, 7.873], [3.45, 7.969, 11.372], [8.884, 2.545, 8.097], [4.571, 6.675, 5.476], [6.017, 2.934, 6.239], [1.333, 4.062, 6.48], [6.557, 2.946, 10.763], [1.863, 7.61, 11.659], [9.342, 5.381, 12.568], [3.646, 9.558, 11.11], [9.097, 10.41, 7.455], [8.749, 0.979, 15.55], [2.568, 8.235, 5.495], [1.952, 0.878, 10.081], [8.727, 3.839, 7.124], [0.564, 9.871, 11.731], [6.772, 1.557, 9.907], [7.56, 3.459, 6.034], [8.504, 6.7, 12.105], [10.188, 4.301, 6.487], [7.575, 2.867, 12.079], [1.618, 2.688, 5.645], [0.97, 7.788, 8.848], [1.479, 6.266, 9.034], [0.551, 0.721, 10.872], [4.386, 8.223, 7.572], [0.294, 1.871, 11.966], [6.209, 0.022, 7.491], [9.768, 0.76, 9.883], [0.701, 8.116, 7.313], [10.209, 9.089, 5.295], [0.115, 4.211, 10.083], [3.553, 3.524, 11.588], [6.171, 10.5, 5.861], [0.667, 1.459, 7.751], [8.189, 6.47, 10.53], [5.012, 3.046, 11.128], [4.072, 7.173, 10.09], [5.818, 1.536, 5.4], [7.659, 10.104, 5.285], [1.819, 3.884, 8.002], [4.148, 8.184, 5.949], [5.887, 1.155, 8.601], [1.2, 8.951, 6.009], [4.926, 4.071, 5.847], [9.696, 1.158, 8.341], [5.078, 9.391, 5.36], [8.13, 4.096, 14.409], [7.28, 2.946, 13.725], [1.77, 10.483, 6.021], [5.759, 2.565, 7.81], [6.828, 7.708, 20.845], [4.428, 2.581, 24.068], [0.428, 9.585, 22.48], [9.124, 5.786, 19.44], [3.463, 7.599, 16.997], [5.518, 9.666, 20.331], [7.094, 7.831, 22.965], [4.499, 9.31, 18.477], [4.43, 6.08, 24.067], [3.285, 0.832, 24.49], [6.972, 0.858, 20.876], [5.727, 7.83, 24.438], [2.905, 2.767, 15.0], [0.43, 6.083, 22.479], [5.678, 9.584, 22.481], [0.399, 3.571, 13.659], [0.475, 4.331, 24.434], [8.204, 2.581, 22.676], [8.206, 6.082, 22.674], [4.928, 6.061, 17.019], [8.161, 4.042, 17.178], [9.284, 2.867, 19.245], [2.516, 0.434, 16.838], [5.416, 5.958, 20.447], [4.448, 0.783, 20.46], [1.607, 0.856, 20.848], [8.534, 4.332, 24.487], [8.034, 7.577, 19.217], [5.675, 2.583, 22.481], [3.286, 7.832, 24.489], [9.726, 8.098, 20.227], [8.772, 8.175, 17.45], [0.425, 2.58, 22.477], [9.679, 2.58, 24.064], [3.283, 4.332, 24.492], [0.792, 8.019, 16.263], [5.725, 4.33, 24.437], [9.682, 9.581, 24.068], [4.195, 4.372, 20.824], [9.679, 6.08, 24.065], [0.478, 0.833, 24.437], [9.956, 3.241, 17.199], [1.843, 4.332, 22.964], [2.956, 9.582, 22.677], [3.051, 2.303, 17.102], [5.678, 6.081, 22.48], [1.775, 9.213, 18.781], [6.538, 6.167, 18.587], [1.252, 4.316, 20.66], [8.536, 0.834, 24.492], [4.43, 9.582, 24.066], [7.093, 0.832, 22.966], [8.027, 1.166, 17.02], [0.621, 9.592, 20.354], [7.972, 0.956, 19.143], [7.705, 1.529, 14.423], [2.953, 2.582, 22.679], [2.957, 6.081, 22.678], [5.208, 2.615, 20.368], [5.726, 0.833, 24.439], [1.842, 0.831, 22.962], [0.342, 6.248, 20.293], [6.783, 4.408, 20.807], [8.205, 9.582, 22.684], [1.844, 7.832, 22.963], [4.284, 7.914, 20.498], [8.536, 7.829, 24.491], [0.477, 7.833, 24.436], [7.092, 4.332, 22.963], [1.255, 2.784, 18.288], [4.154, 9.956, 16.618], [0.496, 2.405, 20.219], [1.799, 6.266, 16.488], [4.227, 4.204, 14.692], [4.898, 1.318, 16.685], [4.054, 6.001, 18.874], [7.58, 5.314, 15.8], [3.646, 4.509, 12.899], [10.074, 1.915, 15.721], [5.097, 9.146, 14.913], [6.471, 2.6, 16.928], [9.064, 6.576, 15.095], [10.391, 5.235, 14.342], [9.864, 3.626, 11.717], [1.616, 1.979, 13.564], [9.603, 8.239, 15.849], [7.167, 9.587, 19.032], [7.815, 4.305, 19.13], [3.266, 4.722, 16.523], [1.582, 6.313, 18.686], [9.099, 9.959, 15.161], [1.362, 6.181, 14.337], [9.835, 0.514, 19.756], [7.174, 7.102, 13.006], [0.269, 4.765, 16.267], [5.708, 4.326, 16.183], [2.94, 2.152, 12.234], [3.909, 2.944, 18.74], [3.037, 7.87, 19.007], [1.72, 7.772, 20.84], [5.592, 7.558, 14.12], [6.428, 6.968, 15.838], [4.387, 7.614, 12.647], [2.822, 4.509, 19.338], [5.673, 3.145, 13.937]]}, "run_times": ["melt and quench of 2 cells with the learned potential PET-MAD, 64 runs (177 atoms): 2,523 to 6,088 s each on 4 vCPUs (AMD EPYC, Intel Xeon).", "r²SCAN relaxation, 128 runs (177 atoms): 108 to 919 s each on 16 vCPUs (AMD EPYC, Intel Xeon).", "HSE06 single point, 4 runs (177 atoms): 481 to 632 s each on 16 vCPUs (AMD EPYC)."]}